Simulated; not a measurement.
{"formula": "Mg0.25Mn0.75CuSb", "space_group": "F-43m", "property": "random alloy", "of": {"alloy": "Mg1-xMnxCuSb", "x": 0.75}, "method": {"name": "r²SCAN on a special quasirandom cell of 60 atoms, at 0 K and without the entropy of mixing", "program": "The DFT code, and icet 4.0 for the arrangement", "known_error": "We have no test on such alloys, and in our tests on eight alloys of two metals, the mixing energy missed the measured or fitted one by 17 meV per atom on average, and by 48 in Cu–Au."}, "notes": ["The cell's spins were started in the antiferromagnetic order that was found for MnCuSb. No other start was tried, so a lower state may exist, and a real alloy's spins may be disordered. The mixing energy is taken from each end member's own lowest state, which for MgCuSb has no moments.", "In our tests on metals, r²SCAN made strong magnets' moments 14% too large on average, and gave moments to many that have no magnetic order, which can also shift a mixing energy.", "Without a U, r²SCAN's gap in a compound with moments on an open d shell can be several times too narrow, or missing.", "The distances are means over each shared site's 4 nearest atoms."], "structure": {"cell": {"a": 6.109}, "sites": [[{"Mg": 0.25, "Mn": 0.75}, "4a", 0, 0, 0], ["Cu", "4c", 0.25, 0.25, 0.25], ["Sb", "4b", 0.5, 0.5, 0.5]], "relaxed_in": "r²SCAN", "starting_structure": "one between the relaxed MgCuSb and MnCuSb, both begun in the structure of MgCuSb, which is a measured one from the Crystallography Open Database"}, "values": {"mixing_energy_meV_per_atom": 1.9, "interaction_parameter_eV_per_shared_site": 0.031, "formation_energy_eV_per_atom": -0.179, "net_spin_moment_μB_per_atom": null, "mean_sizes_of_spin_moments_in_atomic_spheres_μB": {"Mn": 4.2}, "density_g_per_cm3": 6.78, "volume_Å3_per_atom": 19.0, "volume_above_vegards_law_percent": -0.1, "mean_nearest_neighbour_distances_Å": {"Mg–Cu": 2.66, "Mn–Cu": 2.64}}, "ground_state": {"method": "r²SCAN", "program": "dft", "energy_above_hull_meV_per_atom": 23}, "notes_on_the_results": {"notes": ["Among measured and predicted phases the hull is of MnSb (P6_3/mmc), MgCuSb (F-43m) and Cu, and lies 21 meV per atom below the end members in this structure, from which the mixing energy is taken.", "The mixing energy takes the end members on the cell's own k-points, and would be 2.1 meV per atom with them on their usual meshes. In our tests on small cells of metals, the k-points left errors of up to 4 meV per atom in the mixing energy.", "The cell's net moment of 0.08 μB per atom doesn't count as a value, since it depends on how this one arrangement shares the atoms between the two directions of spin.", "The structure is the supercell's average, in MgCuSb's symmetry, and the atoms lie up to 0.04 Å from its sites. A learned potential took the relaxation's first steps, and DFT finished it.", "The formation energy is relative to hcp Mg, antiferromagnetic δ-Mn (lower in r²SCAN than its usual form), fcc Cu and rhombohedral Sb."]}, "run_times": {"this_property": ["r²SCAN single point, 4 runs (3 atoms): from 4 s (8×8×8 k-mesh, light settings) to 7 s (8×8×8 k-mesh, spin-polarised, light settings) on 4 vCPUs (AMD EPYC), summing to 23 s.", "r²SCAN relaxation, 2 runs (3 atoms): 6 s (9×9×9 k-mesh, 4 steps) and 9 s (15×15×15 k-mesh, 2 steps) on 4 vCPUs (AMD EPYC).", "r²SCAN single point with band energies, 4 runs (3 atoms, 9×9×9 k-mesh): from 5 s (bands at 6 k-points) to 11 s (bands at 376 k-points) on 4 vCPUs (AMD EPYC), summing to 30 s.", "r²SCAN single point with density of states (3 atoms, 13×13×13 k-mesh): 8 s on 4 vCPUs (AMD EPYC).", "r²SCAN+SOC single point with density of states (3 atoms, 13×13×13 k-mesh): 21 s on 4 vCPUs (AMD EPYC).", "r²SCAN+SOC single point with band energies (3 atoms, 13×13×13 k-mesh, bands at 9 k-points): 17 s on 4 vCPUs (AMD EPYC).", "The learned potential PET-OMat, first guess at the structure, which DFT may not use (3 atoms): 7 s on 4 vCPUs (AMD EPYC).", "r²SCAN single point, 8 runs: from 5 s (3 atoms, 6×6×6 k-mesh, spin-polarised) to 2.0 min (6 atoms, 960 k-points, spin-polarised) on 4 vCPUs (AMD EPYC), summing to 3.7 min.", "r²SCAN single point, 3 runs (spin-polarised): from 31 s (6 atoms, 2,048 k-points) to 7.8 min (60 atoms, 96 k-points) on 16 vCPUs (AMD EPYC), summing to 9.0 min.", "r²SCAN relaxation (3 atoms, 9×9×9 k-mesh, spin-polarised, 4 steps): 10 s on 4 vCPUs (AMD EPYC).", "r²SCAN relaxation, 3 runs (spin-polarised, 4 steps): from 9 s (3 atoms, 16×16×16 k-mesh) to 4.8 min (60 atoms, 48 k-points) on 16 vCPUs (AMD EPYC), summing to 5.9 min.", "r²SCAN single point with band energies (6 atoms, 2,048 k-points, bands at 193 k-points, spin-polarised): 33 s on 16 vCPUs (AMD EPYC).", "The learned potential PET-OMat, relaxations of the shaken end members, with the choice of their supercell (60 atoms): 26 s on 4 vCPUs (AMD EPYC).", "icet and the learned potential PET-OMat, search for a special quasirandom structure, and its relaxation to start DFT from (60 atoms): 30 s on 4 vCPUs (AMD EPYC).", "Together these used 4.6 vCPU-hours.", "Of these, the runs added for a random alloy's supercell (methods run: r²SCAN, a learned potential) used 4.5 vCPU-hours.", "A calculation may also rest on runs that weren't added for it.", "Its runs, timed or not, include those on its pure end members."]}}